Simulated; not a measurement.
{"formula": "Rb6HgO2", "space_group": "P-31m", "property": "plasma frequency and Fermi velocity", "method": {"name": "r²SCAN+rVV10", "program": "The DFT code and BoltzTraP2 26.3.1", "known_error": "In our tests on 28 metals, its plasma frequencies missed the measured ones by 13% in the median and were mostly too high, most of all in the magnets Fe and FeSn, at 1.7 and 2.6 times the measured."}, "notes": ["BoltzTraP2 interpolated the bands from 10823 irreducible k-points. The sums over the Fermi surface are at 300 K, without spin–orbit coupling. The plasma frequency is Drude's, unscreened. All electrons are taken to have one mean free path λ, which isn't calculated. Correlations that make electrons heavier are left out."], "values": {"plasma_frequency_eV": 0.99, "rms_fermi_velocity_1e5_m_per_s": 2.16, "resistivity_times_mean_free_path_1e-16_ohm_m2": 113, "lowest_plasma_frequency_eV": 0.95, "highest_plasma_frequency_eV": 1.02, "resistivity_times_mean_free_path_along_best_axis_1e-16_ohm_m2": 107, "resistivity_times_mean_free_path_along_worst_axis_1e-16_ohm_m2": 130}, "structure": {"cell": {"a": 7.301, "c": 7.963}, "sites": [["Rb", "6k", 0.397, 0, 0.3033], ["Hg", "1a", 0, 0, 0], ["O", "2d", "1/3", "2/3", 0.5]], "relaxed_in": "r²SCAN+rVV10", "starting_structure": "a calculated one from the Alexandria database"}, "ground_state": {"method": "r²SCAN+rVV10", "program": "dft", "energy_above_hull_meV_per_atom": 54, "magnetic_order": "none"}, "notes_on_the_results": {"notes": ["The plasma frequency is 1.02 eV in the ab plane and 0.95 along c, with a root mean square of 0.99. On their own k-mesh, these sums have 0.33 states per eV and atom at the Fermi level.", "The resistivity times λ is 107 × 10⁻¹⁶ Ω m² in the ab plane and 130 along c, with a harmonic mean of 113."]}, "run_times": {"this_property": ["r²SCAN+rVV10 single point with band energies, 17 runs (9 atoms, 150 k-points): from 7 s (bands at 40 k-points) to 3.8 min (bands at 2,705 k-points) on 16 vCPUs, summing to 14 min.", "BoltzTraP2, band interpolation and Boltzmann transport, 5 runs (9 atoms, 3 bands): from 2 s (40 irreducible k-points) to 11 s (1,352 irreducible k-points) on 4 vCPUs (AMD EPYC), summing to 21 s.", "BoltzTraP2, band interpolation and Boltzmann transport, 2 runs (9 atoms, 3 bands): 55 s (3,887 irreducible k-points) and 8.5 min (10,823 irreducible k-points) on 32 vCPUs (AMD EPYC).", "Together these used 8.8 vCPU-hours."]}}